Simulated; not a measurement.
{"formula": "SrSm2Al2O7", "space_group": "I4/mmm", "property": "refractive index and optical absorption", "method": {"name": "r²SCAN by independent particles, moved to HSE06's gap, without excitons, local fields, phonons or spin–orbit coupling", "program": "our DFT code"}, "notes": ["The 4f electrons of Sm are held in the core, so every transition from or to them is missing, and the real crystal can absorb light below these onsets.", "Coordinates of k are in the reciprocal axes of the conventional cell.", "The remaining notes are on the crystal's structure and ground state.", "Sm is calculated as trivalent, with its 4f electrons held in the core, so their moment and levels are left out. Its PAW file is pslibrary's, regenerated with an added f projector that was set by agreement with VASP.", "The gap in r²SCAN is usually too narrow, but the 4f levels that are left out, above all Pr's and Tb's, can really lie inside a wide gap, and make the real one narrower still."], "structure": {"cell": {"a": 3.71, "c": 19.926}, "sites": [["Sr", "2a", 0, 0, 0], ["Sm", "4e", 0, 0, 0.1811], ["Al", "4e", 0, 0, 0.4065], ["O", "2b", 0, 0, 0.5], ["O", "4e", 0, 0, 0.2973], ["O", "8g", 0, 0.5, 0.103]], "relaxed_in": "r²SCAN", "starting_structure": "a calculated one from the Open Quantum Materials Database"}, "values": {"refractive_index_at_long_wavelengths": 1.93, "electronic_permittivity": 3.73, "refractive_index_at_589_nm": 1.96, "refractive_index_at_589_nm_by_polarisation": {"across c": 1.95, "along c": 1.98}, "birefringence_at_long_wavelengths": 0.03, "birefringence_at_589_nm": 0.03, "abbe_number": 52, "onset_of_direct_absorption_at_1_per_μm_eV": 6.3, "onset_above_band_gap_eV": 1.24, "onset_of_direct_absorption_at_10_per_μm_eV": 7.03, "direct_absorption_at_589_nm_per_μm": 0, "efficiency_of_an_ideal_solar_cell_0.5_μm_thick_by_direct_absorption_percent": 0.0}, "ground_state": {"method": "r²SCAN", "program": "our DFT code", "energy_above_hull_meV_per_atom": 0, "magnetic_order_without_4f_moments": "none"}, "notes_on_the_results": {"notes": ["Every transition is moved up by 0.99 eV, which makes the least direct gap 5.41 eV, as in HSE06. The band gap in HSE06 is 5.06 eV, and without phonons nothing is absorbed between the two.", "The transition across r²SCAN's least direct gap, at the zone-boundary point k = (0, 0, 1), is weak: its Kane energy 2|p|²/m is 0.22 eV, as a mean over polarisations (0.34 across c and 0.00 along c). That is summed over the 2 transitions within about 0.03 eV of the lowest. The first transition at that point whose mean Kane energy is 1 eV or more lies 1.52 eV higher.", "Direct absorption that is under 1 per μm, but can still matter in a thick piece, begins at the least direct gap of 5.41 eV.", "Some polarisation reaches 1 per μm at 6.26 eV, and at 6.43 eV all of them do, a spread of 0.17 eV. By axis, it is first reached at 6.43 eV across c and 6.26 eV along c. In between, the strongest absorption falls back to 1.5 per μm, at 6.43 eV.", "Up to 12 eV, the mean ε₂, smoothed, has peaks of 6.4 at 9.2 eV and 6.6 at 10.1 eV.", "The onsets share the error of HSE06's gap. In our tests on crystals other than halides to which it gave 4 to 6 eV, HSE06 missed 14 measured band gaps by 0.4 eV on average, nearly always too narrow, and 28 edges of absorption by as much, either way."], "on_the_method": {"known_error": "We have no test with 4f electrons held in the core, and in our tests on 54 other crystals with direct gaps over 1.2 eV, it missed the refractive index measured below the gap by 3% on average."}}, "run_times": {"this_property": ["Our DFT code, HSE06 single point with band energies (12 atoms, 49 k-points, bands at 6 k-points): 46 s on 16 vCPUs (AMD EPYC).", "Our DFT code, r²SCAN single point with independent-particle optics, 2 runs (12 atoms, 128 k-points): 10 s (1 k-point for the optics, 35 empty bands) and 69 s (48 empty bands) on 4 vCPUs (AMD EPYC).", "Together these used 18 vCPU-minutes."]}}